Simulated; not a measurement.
{"formula": "Na3P11", "space_group": "Pbcn", "property": "relaxed structure and formation energy", "method": {"name": "r²SCAN", "program": "dft", "known_error": "On compounds other than oxides and halides in our tests, it missed measured formation enthalpies by 0.06 eV per atom and volumes by 1.6% on average. Its competing phases and elements may have used any of our builds. Put on one zero, their energies agreed within 0.13 meV per atom in nine of ten, but about one magnetic run in fifty ended in another state."}, "notes": ["A learned potential took the relaxation's first steps, and DFT finished it. No distortion of lower symmetry was looked for, except any that an order of spins or orbitals brings, so the crystal may be unstable against one.", "The hull is built from a list of measured and predicted phases of these elements, in the same method. Most of those were relaxed by a learned potential and then loosely by DFT, which in a few left the potential's cell as it was.", "A label such as Na1 counts that element's sites, in the structure's order.", "The formation energy is relative to bcc Na and black P (measured enthalpies usually start from red P or else from white P, which lies higher).", "Our list of phases has no other structure of this formula, so none was compared.", "The gap in r²SCAN is typically 20 to 30% too narrow, by our tests."], "structure": {"cell": {"a": 9.825, "b": 12.469, "c": 10.493}, "sites": [["Na", "4c", 0, 0.2469, 0.25], ["Na", "8d", 0.2429, 0.4955, 0.5781], ["P", "4c", 0, 0.0047, 0.25], ["P", "8d", 0.019, 0.3537, 0.507], ["P", "8d", 0.0856, 0.1111, 0.8819], ["P", "8d", 0.0882, 0.3861, 0.8156], ["P", "8d", 0.1005, 0.2003, 0.5664], ["P", "8d", 0.1924, 0.2321, 0.7598]], "relaxed_in": "r²SCAN", "before_relaxation": {"source": "a measured one from the Crystallography Open Database", "space_group": "Pbcn", "cell": {"a": 9.828, "b": 12.466, "c": 10.41}, "sites": [["Na", "4c", 0, 0.2449, 0.25], ["Na", "8d", 0.2428, 0.4965, 0.5784], ["P", "4c", 0, 0.0032, 0.25], ["P", "8d", 0.0206, 0.3552, 0.505], ["P", "8d", 0.0849, 0.1128, 0.8828], ["P", "8d", 0.0873, 0.3877, 0.8158], ["P", "8d", 0.1019, 0.2013, 0.5654], ["P", "8d", 0.1919, 0.2337, 0.7623]]}}, "values": {"formation_energy_eV_per_atom": -0.315, "energy_above_hull_meV_per_atom": 0, "cohesive_energy_eV_per_atom": 3.21, "band_gap_eV": 2.03, "gap_is_direct": true, "least_direct_gap_eV": 2.03, "density_g_per_cm3": 2.12, "volume_Å3_per_atom": 22.96, "magnetic_order": "none", "dimensions_of_bonding": 3, "is_polar": false, "nearest_neighbours_Å": {"P–P": 2.17, "Na–P": 2.92}, "neighbours": {"Na1": "7 P (5 at 3.01 to 3.04 and 2 at 3.51 Å)", "Na2": "8 P at 2.92 to 3.57 Å [2 more P at 3.69 to 3.70 Å]", "P1 and P2": "2 P at 2.17 to 2.18 Å (96 to 97° apart) and 3 Na at 2.92 to 3.31 Å", "P3": "3 P (1 at 2.17, 1 at 2.21 and 1 at 2.24 Å) and 1 Na at 2.97 Å", "P4": "3 P (1 at 2.18, 1 at 2.21 and 1 at 2.25 Å) and 2 Na at 3.22 and 3.48 Å", "P5": "3 P (1 at 2.17, 1 at 2.21 and 1 at 2.26 Å) and 2 Na at 2.98 and 3.51 Å", "P6": "3 P (1 at 2.24, 1 at 2.25 and 1 at 2.26 Å) and 2 Na at 3.04 and 3.57 Å"}, "lowest_mixture_of_other_formulas": [{"formula": "Na3P7", "space_group": "P2_12_12_1", "share_of_atoms": 0.51, "formation_energy_eV_per_atom": -0.406, "structure_is_by_analogy": true}, {"formula": "NaP7", "space_group": "I4_1/acd", "share_of_atoms": 0.49, "formation_energy_eV_per_atom": -0.208, "structure_is_from": "the Materials Project"}], "energy_above_that_mixture_meV_per_atom": -6}, "measured": ["Measured at an unlisted temperature: a = 9.828 Å, b = 12.466 Å and c = 10.410 Å (Naturwissenschaften 60, 104, 1973; COD 1540849). The relaxed volume is 0.8% larger. In the measured cell, the relaxed fractional coordinates put every atom within 0.04 Å of its measured place.", "Measured: volume 22.77 Å³/atom (diffraction)."], "notes_on_the_results": {"notes": ["Through its 7 P, Na1 shares edges with 2 Na, and corners with 6 Na. Through its 8 P, Na2 shares edges with 2 Na, and corners with 6 Na.", "The relaxed crystal is itself among the listed phases, one from the Materials Project, and the Materials Project or the COD lists a sample in its space group.", "No moments survive from a start with parallel spins.", "The band gap is direct, at Γ."]}, "run_times": {"relaxation_and_ground_state": ["The learned potential PET-MAD, first guess at the structure, which DFT may not use (56 atoms): 14 s on 4 vCPUs (AMD EPYC).", "r²SCAN single point, 2 runs (56 atoms): 13 s (8 k-points, spin-polarised) and 17 s (36 k-points) on 16 vCPUs (AMD EPYC).", "r²SCAN relaxation (56 atoms, 8 k-points, 7 steps): 21 s on 16 vCPUs (AMD EPYC).", "r²SCAN single point with band energies, 2 runs (56 atoms, 8 k-points): 17 s (bands at 14 k-points) and 38 s (bands at 46 k-points) on 16 vCPUs (AMD EPYC).", "Together these used 29 vCPU-minutes."]}}